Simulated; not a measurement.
{"material": "Al0.75Sc0.25N with Be on 12.5% of the cation sites and compensating vacancies on 4.17% of the N sites, stress-free", "series": ["Wurtzites with 6 Be on cation sites and 2 anion vacancies, in a cell of 48 formula units, stress-free: the host changes", "Al0.75Sc0.25N with 6 X on cation sites and 2 anion vacancies, in a cell of 48 formula units, stress-free: the element X changes", "Al0.75Sc0.25N with 3n Be on cation sites and n anion vacancies, in a cell of 48 formula units, stress-free: the number n changes"], "method": "Plane-wave PAW DFT in our DFT code, with static nuclei, in a neutral periodic cell of 48 formula units, Al30Sc12Be6N46. Structures were searched with the learned potential PET-MAD, which also proposed the steps, and relaxed on r²SCAN+rVV10's forces at the k-point (¼, ¼, ¼). Values in r²SCAN, PBEsol and LDA are each relaxed again in that functional, on its own lattice, and HSE06's are single points on the r²SCAN+rVV10 structures. Energies, gaps and charges are taken on four k-points that include Γ, after a search for lower electronic states, which also tries spin in the main method, and in the others if the gap is narrow. A gap is between the last filled and the first empty level there, a defect's included. The smooth cutoff is centred at 570 eV, or 510 eV in HSE06. The cell's size and c/a are free, and it keeps its hexagonal shape. The cations are in one fixed quasi-random arrangement. Coordinations are Hoppe's effective ones, with their weighted bond lengths. The dopants' and vacancies' sites aren't searched again in the reversed state, so it can differ in energy.", "known_errors": ["The checks against measurements give mean differences, for r²SCAN+rVV10 unless another method is named. Our marks were set beforehand. A value's is in brackets, and changes between compositions or stresses have to be within 50% of their size, with 80% going the right way.", "The polarisation, against the remanent one of AlScN, AlBN, AlYN, AlGdN, GaScN and ZnMgO films: 7% off on 15 values (mark 10%); the changes are 37% off; 6 of 6 go the right way. This met our marks.", "The steepest slope of a uniform reversal's energy against its polarisation, in stress-free cells, against alloy films' coercive fields: 4.0 times as large on 9 values (mark 50%). This missed our marks. In clamped AlScN it's 6 times. Films switch by nuclei and moving walls.", "That slope's relative changes, against those of coercive fields: the changes are 39% off; 12 of 14 go the right way. This met our marks.", "Barriers have no measured values. Other dopants weren't checked, nor the effects of vacancies.", "VASP's r²SCAN+rVV10 differs by 1% on 6 barriers (of 228 meV per formula unit on average).", "In undoped crystals, on 24 barriers (of 409 meV per formula unit on average), the differences from the RPA are 3% for r²SCAN+rVV10, 4% for r²SCAN, 8% for PBEsol, 4% for LDA and 2% for HSE06.", "The free path is searched twice, the second time harder, and the lower sound one is kept. ", "Our DFT code warns that the Berry phases' mesh is coarse, but 2×2×4 k-points changed 7 polarisations by 0.2% at most.", "Another quasi-random arrangement of the dopants changed 12 uniform barriers by 4% on average, and 19 meV per formula unit at most."], "doubts": ["Some of these results are doubtful; see the notes after them."], "starting_state": {"r²SCAN+rVV10": {"a_A": 3.203, "c_A": 4.961, "c_over_a": 1.549, "mean_u": 0.3924, "least_and_most_buckling_of_a_column_A": [-0.01, 0.93], "volume_per_cation_site_A3": 22.05, "by_element": {"Al": {"coordination": 3.9, "bond_A": 1.893, "bader_charge_e": 2.49}, "Be": {"coordination": 3.2, "bond_A": 1.736, "bader_charge_e": 1.72}, "Sc": {"coordination": 3.9, "bond_A": 2.076, "bader_charge_e": 1.89}, "N": {"coordination": 3.7, "bond_A": 1.896, "bader_charge_e": -2.34}}}, "gap_eV": {"r²SCAN+rVV10": 2.49, "HSE06": 3.33}}, "uniform_reversal": {"by the layered hexagonal structure": {"motion": "Each buckled layer flattens, and buckles the other way.", "no_band_to_a_reversed_state": "In r²SCAN+rVV10 the reversed state had 3 of its 24 columns turn back. It ended with a mean buckling of 0.36 Å the reversed way, 0 columns flat, and its atoms 0.27 Å rms sideways from their sites."}}, "notes_on_the_results": {"doubts": ["In r²SCAN, the wurtzite phase had 1 of its 24 columns turn over. It ended with a mean buckling of 0.54 Å, 0 columns flat, and its atoms 0.23 Å rms sideways from their sites."]}, "run_times": ["one route's r²SCAN+rVV10 relaxations and elastic bands in our DFT code, with starts and steps from PET-MAD (94 atoms): 395 s on 8 vCPUs (AMD EPYC).", "r²SCAN+rVV10 single points in our DFT code, with a search for lower electronic states and Bader charges (94 atoms): 322 s on 8 vCPUs (AMD EPYC).", "the phases, bands and saddle relaxed again in r²SCAN, in our DFT code, with steps from PET-MAD (94 atoms): 207 s on 8 vCPUs (Intel Xeon).", "r²SCAN single points in our DFT code, with a search for lower electronic states (94 atoms): 199 s on 8 vCPUs (Intel Xeon).", "the phases, bands and saddle relaxed again in PBEsol, in our DFT code, with steps from PET-MAD (94 atoms): 357 s on 8 vCPUs (Intel Xeon).", "PBEsol single points in our DFT code, with a search for lower electronic states (94 atoms): 114 s on 8 vCPUs (Intel Xeon).", "the phases, bands and saddle relaxed again in LDA, in our DFT code, with steps from PET-MAD (94 atoms): 311 s on 8 vCPUs (Intel Xeon).", "LDA single points in our DFT code, with a search for lower electronic states (94 atoms): 69 s on 8 vCPUs (Intel Xeon).", "HSE06 single points in our DFT code, with a search for lower electronic states (94 atoms): 1,164 s on 16 vCPUs (Intel Xeon)."]}